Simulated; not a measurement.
{"formula": "La5B4N9", "space_group": "Pbcm", "property": "Seebeck coefficient against doping and temperature", "of": {"carriers": "holes"}, "method": {"name": "Boltzmann equation at a constant relaxation time, on HSE06's bands without spin–orbit coupling", "program": "The DFT code and BoltzTraP2 26.3.1", "known_error": "In our only tests with gaps over 1 eV in r²SCAN, on three oxides and TiCoSb, whose gaps reach 2.2 eV, it fell short of all 14 measured coefficients, typically by a third. Those tests were with spin–orbit coupling. Our tests had bands that were fitted to HSE06's levels at fewer k-points. Our checks add no k-points between the lines that a note describes, so a value can occasionally be off by several times what they show, above all where many bands cross near an edge, as in a supercell."}, "notes": ["Each mass is that of one parabolic band with as many holes and the same conductivity or Seebeck coefficient.", "The values without an axis are for grains of all orientations side by side.", "While one sign of carrier conducts, the coefficient depends on how the relaxation time changes with energy, and not on its length. The second set of values has scattering in proportion to the density of states, which in doped crystals missed measurements by more, nearly always falling short, and sometimes had the wrong sign.", "The highest power factor is sought among the dopings of 10¹⁷ to 10²¹ per cm³ that give the coefficient the carriers' own sign, and leave the Fermi level within 0.5 eV of the gap.", "Doping only moves the Fermi level in the static crystal's bands, which is crude at 10²¹ per cm³. Phonon drag and polarons are left out, and whether the crystal can be so doped or so heated isn't calculated.", "The remaining notes are on the crystal's structure and ground state.", "The gap in r²SCAN is typically 20 to 30% too narrow, by our tests."], "caution": "Some of these results are doubtful; see the notes after them.", "values": {"net_doping_per_cm3": [1e+18, 1e+19, 1e+20, 1e+21], "seebeck_coefficient_microvolt_per_K": {"300 K": [591, 394, 205, 58], "600 K": [673, 475, 278, 93], "900 K": [708, 510, 312, 116]}, "seebeck_coefficient_with_scattering_by_density_of_states_microvolt_per_K": {"300 K": [532, 335, 149, 34], "600 K": [625, 427, 233, 71], "900 K": [673, 475, 278, 94]}, "seebeck_coefficient_by_axis_microvolt_per_K": {"a": {"300 K": [574, 376, 183, 17], "600 K": [642, 443, 246, 67], "900 K": [686, 488, 290, 107]}, "b": {"300 K": [577, 380, null, null], "600 K": [null, null, null, null], "900 K": [null, null, null, null]}, "c": {"300 K": [607, 410, 222, 75], "600 K": [693, 495, 298, 107], "900 K": [722, 524, 325, 123]}}, "conductivity_over_relaxation_time_1e18_per_ohm_m_s": {"300 K": [0.012, 0.12, 1.1, 7.9], "600 K": [0.009, 0.09, 0.87, 6.8], "900 K": [0.0071, 0.071, 0.7, 5.6]}, "conductivity_over_relaxation_time_by_axis_1e18_per_ohm_m_s": {"a": {"300 K": [0.0084, 0.084, 0.78, 3.3], "600 K": [0.0053, 0.052, 0.49, 2.8], "900 K": [0.0036, 0.036, 0.35, 2.4]}, "b": {"300 K": [0.0093, 0.092, null, null], "600 K": [null, null, null, null], "900 K": [null, null, null, null]}, "c": {"300 K": [0.017, 0.17, 1.7, 16], "600 K": [0.016, 0.16, 1.5, 14], "900 K": [0.013, 0.13, 1.3, 12]}}, "fermi_level_below_the_valence_band_top_eV": {"300 K": [-0.11, -0.05, 0.01, 0.13], "600 K": [-0.29, -0.17, -0.05, 0.12], "900 K": [-0.49, -0.31, -0.13, 0.09]}, "conductivity_mass_in_electron_masses": {"300 K": [2.4, 2.4, 2.5, 3.6], "600 K": [3.1, 3.1, 3.2, 4.2], "900 K": [3.9, 4.0, 4.0, 5.0]}, "seebeck_mass_in_electron_masses": {"300 K": [2.1, 2.1, 2.2, 2.0], "600 K": [2.0, 2.0, 2.0, 1.6], "900 K": [1.8, 1.8, 1.7, 1.4]}, "highest_power_factor_over_relaxation_time_1e10_W_per_m_K2_s": {"300 K": 5.1, "600 K": 8.7, "900 K": 9.7}, "doping_at_that_power_factor_per_cm3": {"300 K": 2e+20, "600 K": 3e+20, "900 K": 4e+20}, "seebeck_coefficient_at_that_power_factor_microvolt_per_K": {"300 K": 152, "600 K": 177, "900 K": 191}, "gap_of_these_bands_eV": 2.17}, "structure": {"cell": {"a": 9.804, "b": 12.632, "c": 7.704}, "sites": [["La", "4c", 0.0101, 0.25, 0], ["La", "4d", 0.0053, 0.0049, 0.25], ["La", "4d", 0.3602, 0.8218, 0.25], ["La", "8e", 0.3456, 0.0853, 0.0035], ["B", "4d", 0.2441, 0.2588, 0.25], ["B", "4d", 0.4336, 0.5855, 0.25], ["B", "8e", 0.2263, 0.6288, 0.094], ["N", "4d", 0.1541, 0.3533, 0.25], ["N", "4d", 0.16, 0.6758, 0.25], ["N", "4d", 0.1785, 0.1533, 0.25], ["N", "4d", 0.3916, 0.2735, 0.25], ["N", "4d", 0.4669, 0.0022, 0.25], ["N", "8e", 0.1426, 0.5865, 0.5392], ["N", "8e", 0.3758, 0.6205, 0.0832]], "relaxed_in": "r²SCAN", "starting_structure": "a calculated one from the Materials Project"}, "ground_state": {"method": "r²SCAN", "program": "dft", "energy_above_hull_meV_per_atom": 3, "magnetic_order": "none"}, "notes_on_the_results": {"notes": ["HSE06's levels were calculated at every k-point. A rough fit to them, from r²SCAN's bands, served only to choose the first of those k-points.", "The bands have a gap of 2.17 eV, against a gap of 1.56 eV in r²SCAN. HSE06 places f bands only roughly, so these results would be unreliable if the narrow f bands of La lay near a band edge, which this calculation doesn't tell.", "These bands leave out spin–orbit coupling, which in so large a cell could need more than the 108 GiB of memory that we gave a run. It would change the coefficient wherever it splits or moves a band's edge. In the DFT code's r²SCAN, the bands have a gap of 1.56 eV with it, and a gap of 1.56 eV without.", "The sums count the calculated bands' states within 1.2 eV of the band edges, with BoltzTraP2's limit on the Fermi function's argument (fd._FD_XMAX) set to 60. For the second set, our script finds the mean squared velocity at each energy in bins of 0.005 meV, on up to eight randomly shifted k-meshes.", "BoltzTraP2 interpolated the bands from 140 k-points that symmetry leaves distinct, and misses further points near the edges by about 3 meV. The crystal's lattice planes lie up to 12.6 Å apart, so each k-point near a band edge was put on a line of 12 across the zone, at right angles to those planes. As a check, the sums were repeated with lines of half as many, and with a Fourier series that is smoother from one line to the next, each time with other random shifts. That changes the given tables of Seebeck coefficients and conductivities by 5% or less, with a coefficient's size taken as at least 86 μV/K and at most 500. Any that it changes by over 5%, or doesn't give, is null, as is an axis's coefficient wherever its conductivity is. So is any mass or power factor that rests on one, or itself changes by over 10%, or whose best doping isn't settled."]}, "run_times": {"this_property": ["r²SCAN single point with band energies, 4 runs (72 atoms, 12 k-points): from 21 s (bands at 5 k-points) to 71 s (bands at 53 k-points) on 16 vCPUs, summing to 3.2 min.", "Gaussian-process model of a hybrid's correction to the bands, 5 runs: 1 to 4 s each on 4 vCPUs (AMD EPYC), summing to 13 s.", "HSE06 single point with band energies, 8 runs (72 atoms, 8 k-points, light settings): from 48 s to 97 s (both of those: bands at 6 k-points) on 32 vCPUs (Intel Xeon), summing to 9.5 min.", "HSE06 single point with band energies, 9 runs (72 atoms, 8 k-points, light settings): from 47 s (bands at 5 k-points) to 6.9 min (bands at 19 k-points) on 32 vCPUs (Intel Xeon), summing to 36 min.", "BoltzTraP2, band interpolation and Boltzmann transport, 3 runs (72 atoms, 27 bands): from 14 s (140 irreducible k-points) to 15 s (80 irreducible k-points) on 4 vCPUs (Intel Xeon), summing to 44 s.", "Together these used 25 vCPU-hours."]}}